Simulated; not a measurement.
{"material": "amorphous SiO₂/largely crystalline HfO₂ with an oxide layer of Sn", "family": "dipole layers between amorphous silica and largely crystalline hafnia", "design": {"dopant": "Sn", "codopant": null, "share": 50}, "added_cations_1e14_per_cm2": {"Sn": 7.26}, "method": "Learned potentials made this structure. NEP89 quenched the two films, and PET-MAD relaxed them, and then, with every mass set to 25 u, melted the middle of the stack at 5000 K, held it at 3200 K for 4.5 ps, cooled it to 1400 K in 9 ps and then to 100 K, and relaxed it. r²SCAN at 500 eV (PAW, Γ point, dipole correction) then relaxed it for up to 12 steps, towards 0.12 eV/Å. Atoms tagged 0 stayed where the potentials put them, and those tagged 2 moved as one body. The undoped stacks' and crystalline oxides' values were calculated beforehand in the DFT code, with the same PAW files. A threshold shift is the vacuum step of a blank, which is the same stack with a layer of HfO₂, less this stack's.", "check_against_measurements": "This method missed its check: for six elements, differences between mean shifts were 0.32 V off, where 0.25 was allowed and predicting no change gives 0.44. That supports a large change's direction, and not its size. The other quantities are unchecked. No measured shift was compared for Sn.", "limits": "There is no silicon channel, gate metal or fixed charge, and the layer was put at the interface by hand. The potentials have no explicit long-range electrostatics. PET-MAD's energies favour large dipoles more than r²SCAN's do, so it probably exaggerates differences between layers. The slab's free faces can set its gap. The melt's height is fixed by an assumed volume for each oxide, which the added thickness mostly repeats.", "note": "This is one small glass. Its step scatters from glass to glass by 0.6 to 1.2 V, depending on the layer, so only the mean of many is a prediction. A state's shares are as the DFT code divides it among the atoms, and another division would give other shares.", "zero_of_the_shifts": "The blank only adds HfO₂ to HfO₂, which should shift nothing, yet its vacuum step lies 0.26 ± 0.05 V from that of the stack with no layer, for an unknown cause. So the zero of these shifts is unsure by about that much, and those from the blank were mostly more negative than the measured ones. This layer's mean shift is negative from the blank and positive from the stack with no layer, so the calculation doesn't show which way it moves a threshold.", "threshold_shift_of_all_cells_V": {"mean": -0.005, "standard_error": 0.066, "cells": 121, "mean_from_the_stack_with_no_layer": 0.246}, "r2SCAN": {"vacuum_step_hafnia_less_silica_eV": -0.789, "slab_gap_eV": 3.033, "highest_filled_state_shares": {"O": 0.95, "Si": 0.0, "Hf": 0.05, "Sn": 0.0}, "lowest_empty_state_shares": {"O": 0.61, "Si": 0.02, "Hf": 0.06, "Sn": 0.31}, "threshold_shift_V": -0.761, "largest_force_left_eV_per_angstrom": 0.113, "dopants": {"Sn": {"effective_coordination_number": 5.17, "oxygen_bond_angstrom": 2.038, "share_of_its_oxygens_on_Si": 0.29, "share_of_its_oxygens_on_Hf": 0.71}}, "Si_O_Si_bridges": 42, "oxygens_on_one_Si": 12, "O_O_bonds": 0}, "structure_from_the_learned_potentials": {"cell_angstrom": [10.5, 10.5, 29.0], "elements": "O O Si O O O O O O O Si O O O Si Si O O Si Si O O Si Si O O Si O Si Si O Si Si Si Si Si O Si Si O Si O Si O O O O O Si O O O O O O Si O O O O O O O Si O O Si O O O O O Hf O O Hf O O O O O Hf Hf Hf O Hf O O O O Hf O O O Hf O O Hf Hf O O O O O O O Hf O O O Hf Hf Hf O O O O O O O O Hf O O O Hf Hf Hf O Hf O Hf O O Hf O O O O Hf Hf Hf O O O O O O O Sn O Sn O O Sn Sn O Sn Sn O O Sn O O Sn O O O", "tags": "010111010010110100001001011111000111000000000101000011110111110111111000211212212211112222212211112211211212211121122121221121121222211211221221111111111111111111111111", "positions_angstrom": [[8.918, 8.432, 8.223], [3.327, 0.44, 11.986], [9.775, 1.052, 6.989], [7.87, 10.204, 9.984], [0.371, 0.766, 11.16], [5.253, 9.078, 11.659], [4.837, 8.443, 7.821], [7.736, 8.483, 12.655], [6.283, 1.078, 8.437], [0.777, 1.049, 6.402], [6.554, 8.118, 11.67], [5.702, 6.305, 5.392], [1.505, 1.595, 13.427], [4.977, 6.387, 9.787], [7.134, 6.383, 6.264], [0.095, 1.164, 12.74], [3.78, 4.45, 5.137], [2.109, 9.531, 5.277], [1.842, 8.138, 6.118], [5.511, 2.351, 7.791], [5.593, 0.926, 10.845], [2.535, 3.349, 7.091], [4.111, 5.93, 5.788], [8.787, 3.506, 10.304], [6.579, 3.515, 7.568], [7.15, 3.143, 13.812], [0.39, 1.611, 9.782], [3.34, 5.787, 11.648], [8.066, 8.402, 15.734], [8.492, 8.712, 9.749], [4.159, 5.885, 7.412], [8.142, 3.76, 7.29], [2.794, 3.078, 8.66], [2.942, 1.826, 12.728], [2.26, 4.512, 11.226], [8.594, 3.634, 13.181], [8.94, 2.442, 6.69], [2.239, 0.499, 5.975], [9.228, 8.556, 6.632], [8.087, 7.658, 5.863], [5.133, 6.892, 8.255], [8.111, 5.044, 6.265], [3.501, 2.99, 5.826], [4.367, 2.756, 8.86], [4.866, 2.257, 6.317], [10.342, 3.052, 10.289], [2.849, 6.98, 5.469], [5.426, 4.304, 11.711], [3.508, 9.333, 8.15], [3.264, 0.193, 7.256], [6.653, 6.576, 7.807], [2.259, 8.384, 7.687], [1.081, 8.008, 12.794], [1.137, 5.094, 12.216], [2.785, 3.051, 11.67], [4.437, 10.309, 11.024], [0.204, 7.961, 6.175], [2.348, 4.381, 9.593], [7.757, 2.263, 10.383], [6.594, 10.487, 18.262], [7.189, 7.804, 10.207], [9.92, 10.408, 13.436], [8.663, 4.085, 8.801], [6.916, 0.978, 9.927], [3.654, 9.782, 9.69], [9.741, 8.463, 10.713], [4.943, 5.768, 11.268], [1.866, 1.837, 9.162], [8.513, 4.353, 11.693], [9.102, 10.183, 6.38], [2.8, 1.732, 5.044], [9.939, 0.973, 8.609], [10.284, 7.864, 23.529], [6.518, 7.357, 19.048], [0.385, 9.799, 18.069], [6.784, 2.616, 23.532], [1.806, 5.059, 20.153], [1.537, 3.909, 23.903], [3.284, 1.141, 22.142], [3.638, 7.326, 19.217], [10.282, 9.116, 21.946], [3.284, 2.615, 23.53], [2.081, 6.508, 13.423], [10.307, 9.22, 19.898], [8.876, 4.568, 17.138], [8.354, 6.267, 18.444], [8.534, 1.47, 23.956], [3.284, 6.392, 22.144], [6.785, 6.391, 22.143], [8.532, 9.159, 23.904], [8.534, 5.279, 22.431], [8.572, 10.341, 20.251], [10.285, 6.393, 22.14], [1.533, 1.468, 23.954], [3.242, 3.637, 19.802], [8.222, 5.123, 20.141], [6.369, 5.441, 14.56], [1.526, 1.119, 17.649], [3.284, 7.865, 23.531], [5.034, 1.469, 23.955], [1.55, 10.356, 20.368], [10.449, 6.542, 17.662], [10.283, 1.142, 22.143], [6.579, 4.869, 17.949], [2.028, 2.284, 19.174], [5.034, 6.719, 23.956], [7.272, 4.005, 15.971], [6.783, 9.114, 21.947], [10.283, 3.866, 21.949], [7.972, 2.306, 19.195], [6.898, 9.198, 19.779], [8.408, 1.063, 17.709], [6.785, 7.864, 23.531], [9.592, 2.409, 12.959], [3.404, 4.91, 17.968], [5.03, 3.91, 23.904], [8.53, 3.911, 23.906], [8.746, 9.58, 16.662], [6.784, 1.142, 22.144], [5.013, 4.955, 20.201], [8.536, 6.718, 23.956], [5.034, 0.028, 22.431], [8.847, 7.937, 19.458], [3.298, 10.245, 18.159], [3.284, 3.865, 21.946], [1.786, 6.43, 18.679], [6.809, 3.693, 19.786], [1.533, 0.029, 22.428], [1.325, 7.841, 19.941], [5.034, 5.279, 22.431], [5.033, 9.159, 23.904], [8.532, 0.03, 22.431], [6.784, 3.864, 21.948], [3.518, 4.995, 14.373], [3.139, 9.165, 19.887], [1.532, 9.16, 23.902], [1.329, 3.896, 16.417], [3.206, 1.989, 16.766], [3.284, 9.114, 21.946], [10.284, 2.615, 23.532], [0.342, 8.656, 16.363], [1.533, 5.279, 22.431], [1.533, 6.719, 23.956], [9.044, 4.489, 14.534], [0.945, 6.464, 15.041], [7.308, 2.1, 16.5], [4.07, 2.264, 13.784], [4.77, 7.232, 16.667], [4.999, 2.522, 19.036], [10.379, 5.123, 15.984], [10.215, 1.691, 17.248], [3.271, 3.882, 16.1], [5.018, 9.903, 20.322], [6.681, 8.636, 14.964], [3.459, 8.99, 16.204], [5.053, 6.181, 18.406], [1.672, 9.999, 15.824], [9.719, 8.608, 12.706], [5.447, 7.132, 14.762], [3.632, 7.877, 14.353], [4.856, 10.344, 16.009], [5.232, 3.864, 13.676], [9.427, 8.136, 14.798], [5.234, 3.569, 15.845], [4.922, 1.052, 17.595], [7.901, 7.042, 16.603], [2.097, 7.779, 17.074], [5.762, 6.783, 12.276]]}, "structure_after_r2SCAN": {"cell_angstrom": [10.5, 10.5, 29.0], "elements": "O O Si O O O O O O O Si O O O Si Si O O Si Si O O Si Si O O Si O Si Si O Si Si Si Si Si O Si Si O Si O Si O O O O O Si O O O O O O Si O O O O O O O Si O O Si O O O O O Hf O O Hf O O O O O Hf Hf Hf O Hf O O O O Hf O O O Hf O O Hf Hf O O O O O O O Hf O O O Hf Hf Hf O O O O O O O O Hf O O O Hf Hf Hf O Hf O Hf O O Hf O O O O Hf Hf Hf O O O O O O O Sn O Sn O O Sn Sn O Sn Sn O O Sn O O Sn O O O", "tags": "010111010010110100001001011111000111000000000101000011110111110111111000211212212211112222212211112211211212211121122121221121121222211211221221111111111111111111111111", "positions_angstrom": [[8.918, 8.432, 8.223], [3.373, 0.296, 12.048], [9.775, 1.052, 6.989], [7.87, 10.138, 9.97], [0.474, 0.608, 11.068], [5.208, 8.924, 11.596], [4.837, 8.443, 7.821], [7.719, 8.497, 12.586], [6.283, 1.078, 8.437], [0.777, 1.049, 6.402], [6.536, 8.015, 11.663], [5.702, 6.305, 5.392], [1.456, 1.446, 13.383], [4.944, 6.36, 9.777], [7.134, 6.383, 6.264], [0.111, 0.916, 12.643], [3.78, 4.45, 5.137], [2.109, 9.531, 5.277], [1.842, 8.138, 6.118], [5.511, 2.351, 7.791], [5.613, 0.824, 10.863], [2.535, 3.349, 7.091], [4.111, 5.93, 5.788], [8.813, 3.427, 10.263], [6.579, 3.515, 7.568], [7.156, 2.716, 13.572], [0.439, 1.545, 9.753], [3.354, 5.622, 11.643], [8.085, 7.792, 15.594], [8.47, 8.637, 9.747], [4.159, 5.885, 7.412], [8.142, 3.76, 7.29], [2.794, 3.078, 8.66], [2.884, 1.675, 12.702], [2.288, 4.351, 11.223], [8.587, 3.325, 13.044], [8.94, 2.442, 6.69], [2.239, 0.499, 5.975], [9.228, 8.556, 6.632], [8.087, 7.658, 5.863], [5.133, 6.892, 8.255], [8.111, 5.044, 6.265], [3.501, 2.99, 5.826], [4.367, 2.756, 8.86], [4.866, 2.257, 6.317], [10.368, 2.972, 10.262], [2.849, 6.98, 5.469], [5.446, 4.168, 11.566], [3.508, 9.333, 8.15], [3.264, 0.193, 7.256], [6.653, 6.576, 7.807], [2.259, 8.384, 7.687], [1.068, 7.724, 12.753], [1.161, 4.826, 12.247], [2.838, 2.873, 11.603], [4.45, 10.211, 11.022], [0.204, 7.961, 6.175], [2.329, 4.343, 9.595], [7.768, 2.2, 10.341], [6.646, 9.878, 18.056], [7.174, 7.718, 10.189], [10.02, 10.146, 13.37], [8.663, 4.085, 8.801], [6.92, 0.915, 9.916], [3.63, 9.782, 9.685], [9.734, 8.319, 10.674], [4.945, 5.654, 11.217], [1.9, 1.802, 9.126], [8.542, 4.233, 11.67], [9.102, 10.183, 6.38], [2.8, 1.732, 5.044], [9.939, 0.973, 8.609], [10.344, 7.154, 23.326], [6.597, 6.711, 18.853], [0.444, 9.224, 17.887], [6.844, 1.906, 23.329], [1.874, 4.407, 19.963], [1.597, 3.2, 23.701], [3.344, 0.431, 21.939], [3.72, 6.688, 19.077], [10.343, 8.406, 21.743], [3.344, 1.905, 23.327], [2.081, 6.267, 13.415], [10.368, 8.608, 19.702], [8.986, 3.922, 17.024], [8.431, 5.626, 18.305], [8.594, 0.76, 23.753], [3.344, 5.682, 21.941], [6.845, 5.681, 21.941], [8.593, 8.449, 23.701], [8.595, 4.569, 22.228], [8.623, 9.694, 20.062], [10.345, 5.684, 21.937], [1.593, 0.758, 23.751], [3.29, 2.989, 19.598], [8.297, 4.451, 19.964], [6.542, 5.024, 14.369], [1.566, 0.523, 17.409], [3.344, 7.155, 23.328], [5.094, 0.759, 23.752], [1.62, 9.714, 20.17], [10.54, 5.889, 17.553], [10.344, 0.432, 21.94], [6.666, 4.265, 17.786], [2.066, 1.657, 18.955], [5.095, 6.009, 23.753], [7.352, 3.486, 15.842], [6.843, 8.404, 21.744], [10.343, 3.156, 21.746], [8.025, 1.664, 18.973], [6.967, 8.566, 19.572], [8.451, 0.476, 17.449], [6.846, 7.154, 23.328], [9.54, 2.099, 12.725], [3.448, 4.296, 17.757], [5.09, 3.2, 23.702], [8.591, 3.201, 23.703], [8.77, 8.957, 16.544], [6.844, 0.432, 21.941], [5.074, 4.298, 20.002], [8.597, 6.008, 23.753], [5.094, -0.681, 22.228], [8.921, 7.322, 19.242], [3.376, 9.646, 17.967], [3.344, 3.155, 21.743], [1.87, 5.816, 18.528], [6.872, 3.036, 19.609], [1.593, -0.681, 22.226], [1.386, 7.221, 19.764], [5.094, 4.569, 22.229], [5.094, 8.449, 23.701], [8.593, -0.68, 22.228], [6.844, 3.154, 21.745], [3.74, 4.821, 14.308], [3.202, 8.53, 19.701], [1.592, 8.45, 23.699], [1.42, 3.332, 15.938], [3.286, 1.439, 16.582], [3.344, 8.404, 21.744], [10.344, 1.905, 23.329], [0.386, 8.072, 16.185], [1.593, 4.57, 22.229], [1.593, 6.009, 23.753], [9.067, 4.041, 14.442], [0.892, 6.096, 14.989], [7.378, 1.548, 16.245], [3.921, 2.188, 13.837], [4.812, 6.692, 16.555], [5.067, 1.9, 18.847], [10.444, 4.589, 15.86], [10.27, 1.101, 16.992], [3.372, 3.302, 15.826], [5.085, 9.253, 20.115], [6.683, 8.006, 14.877], [3.513, 8.466, 16.107], [5.107, 5.547, 18.233], [1.706, 9.432, 15.656], [9.712, 8.366, 12.654], [5.378, 6.563, 14.634], [3.648, 7.514, 14.242], [4.898, 9.814, 15.798], [5.338, 3.593, 13.502], [9.415, 7.686, 14.588], [5.342, 3.19, 15.68], [4.982, 0.45, 17.416], [8.082, 6.389, 16.411], [2.152, 7.238, 16.963], [5.782, 6.636, 12.253]]}, "run_times": ["melt and quench of 2 cells with the learned potential PET-MAD, 64 runs (168 atoms): 2,210 to 6,397 s each on 4 vCPUs (AMD EPYC, Intel Xeon).", "r²SCAN relaxation, 126 runs (168 atoms): 108 to 1,826 s each on 16 vCPUs (AMD EPYC, Intel Xeon).", "HSE06 single point, 4 runs (168 atoms): 455 to 894 s each on 16 vCPUs (AMD EPYC, Intel Xeon)."]}